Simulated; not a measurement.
{"material": "Hf5GaSn3", "space_group": "P6_3/mcm (193)", "method": "Plane-wave PAW DFT in our DFT code, on a perfect, fully ordered crystal, which may really be disordered, or stable only at another pressure or temperature. The main method, r²SCAN, relaxed it at 0 K within its space group, and searched its primitive cell for a lower electronic or magnetic state. Its Fermi surface is in r²SCAN, PBEsol, LAK (the meta-GGA of Lebeda, Aschebrock and Kümmel), HSE06 and r²SCAN with spin–orbit coupling, all from that structure and any moments, with no further search. Spin–orbit coupling is left out unless it's named. The interpolated bands were cut into sheets at a row of energies, for a thermal mean at 295 K, and Chambers's formula was summed over the electrons' semiclassical orbits on them, without magnetic breakdown. Except in any section on phonons, the scattering isn't calculated. Every state is assumed to have either the same mean free path λ or the same relaxation time, whose size then cancels from the weak-field Hall coefficient. In r²SCAN, PBEsol, LAK, HSE06 and r²SCAN with spin–orbit coupling the sheets are the program's coarser ones, since the run with the usual ones failed. The Hall tensors for assumed scattering in r²SCAN, PBEsol, LAK, HSE06 and r²SCAN with spin–orbit coupling, at 295 K, and any bands' parts of them, come instead from further runs, in which our own code summed the weak-field limit of Chambers's formula over the sheets' triangles, with no orbits. Those sheets were cut at the usual accuracy, though in HSE06 without the program's optional refinement.", "definitions": "The Hall tensor R is that of E = (R B) × J, and is negative for electrons. Its mean is a third of its trace. The Hall density is 1/|eR|, from that mean, and counts the carriers only for a single round pocket. ρλ is the resistivity times an equal path, and its mean is that of the mean conductivity. The Hall mobility is the size of the mean R over the mean resistivity, so in an anisotropic metal it mixes directions. It's left out where the anisotropy is extreme, or puts it above the mobility for every choice of axes. The ballistic conductance is per area of the named plane. x lies along a, y in the plane of a and b, and z at right angles to both.", "tests": "Our tests, as shares of a Hall tensor's largest component (or of 0.5e-10 m³/C, if that is more), for assumed scattering: in the main method, finer meshes and sheets moved about 4,000 metals' tensors at 0 K by a median 0.3%, about one in 100 by over 10%, and the worst by 56%. Our own sum over the triangles stands in for the orbits where the usual sheets failed, where ρλ differs over tenfold between directions, or where the tensors at 0 and 295 K lie very far apart. In PBEsol, VASP with BoltzTraP2 repeated 131 cells of up to 8 atoms within a median 2.5% for equal paths and 5% for equal times, though a tenth were over about 20% off, and the worst 73%. The finer settings moved the mean transverse magnetoresistance at 100 T nm by a median 0.3% of itself and up to 20%, where it's over 0.001%. HSE06's k-mesh is twice as coarse as the others', and neither it nor the phonons' meshes were tested.", "lab_check": "Our Hall coefficients missed their lab check, which was fixed beforehand for equal paths. In 15 nonmagnetic compounds at room temperature, two of them silicides and none an aluminide, the main method's differed from the measured ones by a median 59%, with one sign wrong, and 5 of 14 elements' signs were wrong too. For equal times the compounds' differed by 57%, with no sign wrong. With the phonons' own scattering they differed by 39%, with no sign wrong, in the 14 that gave a value. Most of the measurements are of films or were read off figures, and three doubtful ones were left out. Other studies of three of our worst misses, which we looked for only afterwards, differ from those used by up to tenfold and lie nearer to ours, so these figures may overstate our errors up to twofold.", "doubts": ["Some of these results are doubtful; see the notes after them."], "with_the_phonons'_scattering": "Its phonons weren't calculated, so its stability is unchecked too.", "Hall_coefficient_at_295_K_for_assumed_scattering_1e-10_m3_C": {"r²SCAN": {"equal_mean_free_paths": {"field along a": -0.273, "field along c": -4.38, "mean": -1.64}, "equal_relaxation_times": {"field along a": -0.237, "field along c": -1.13, "mean": -0.535}}, "PBEsol": {"equal_mean_free_paths": {"field along a": -0.094, "field along c": -2.97, "mean": -1.05}, "equal_relaxation_times": {"field along a": -0.087, "field along c": 2.25, "mean": 0.692}}, "LAK": {"equal_mean_free_paths": {"field along a": -0.37, "field along c": -4.94, "mean": -1.89}, "equal_relaxation_times": {"field along a": 0.051, "field along c": -2.91, "mean": -0.937}}, "HSE06": {"equal_mean_free_paths": {"field along a": -0.831, "field along c": -6.27, "mean": -2.64}, "equal_relaxation_times": {"field along a": -0.558, "field along c": -4.66, "mean": -1.92}}, "r²SCAN with spin–orbit coupling": {"equal_mean_free_paths": {"field along a": 0.866, "field along c": -2.51, "mean": -0.26}, "equal_relaxation_times": {"field along a": 1.45, "field along c": 1.95, "mean": 1.62}}}, "its_mean_for_equal_paths": {"sign": "All 5 methods with a value have it negative, though they share that assumption.", "range_across_methods_1e-10_m3_C": 2.38, "as_percent_of_their_mean_size": 160.0, "equal_times_give_the_opposite_sign_in": ["PBEsol", "r²SCAN with spin–orbit coupling"]}, "from_that_mean": {"r²SCAN": {"sign": "as of electrons", "Hall_density_1e22_per_cm3": 3.8, "Hall_density_per_atom": 0.785, "Hall_mobility_for_each_nm_of_path_cm2_V_s": 0.804}, "LAK": {"sign": "as of electrons", "Hall_density_1e22_per_cm3": 3.3, "Hall_density_per_atom": 0.681, "Hall_mobility_for_each_nm_of_path_cm2_V_s": 0.941}, "HSE06": {"sign": "as of electrons", "Hall_density_1e22_per_cm3": 2.36, "Hall_density_per_atom": 0.488, "Hall_mobility_for_each_nm_of_path_cm2_V_s": 1.28}}, "by_band_in_r²SCAN_for_equal_paths": {"about": "The bands near the Fermi level, upwards in energy, but for those with next to no part. Two that a screw axis sticks together on a face of the zone count as one.", "bands": [{"percent_of_the_conductivity": 0.1, "part_of_the_mean_Hall_coefficient_1e-10_m3_C": 0.079}, {"percent_of_the_conductivity": 26.3, "part_of_the_mean_Hall_coefficient_1e-10_m3_C": 3.99}, {"percent_of_the_conductivity": 65.2, "part_of_the_mean_Hall_coefficient_1e-10_m3_C": -2.9}, {"percent_of_the_conductivity": 8.5, "part_of_the_mean_Hall_coefficient_1e-10_m3_C": -2.81}]}, "magnetoresistance": {"about": "The rise of the resistivity in a field, in % and to no finer than 0.001, for equal paths. It depends only on the field times the path. A mean is over fields and currents along x, y and z. These values have no lab check.", "transverse_mean": {"r²SCAN": {"100 T nm": 4.2, "1000 T nm": 79.0}, "PBEsol": {"100 T nm": 4.5, "1000 T nm": 85.0}, "LAK": {"100 T nm": 4.1, "1000 T nm": 77.0}, "HSE06": {"100 T nm": 3.9, "1000 T nm": 73.0}, "r²SCAN with spin–orbit coupling": {"100 T nm": 3.8, "1000 T nm": 74.0}}, "longitudinal_mean": {"r²SCAN": {"100 T nm": 1.6, "1000 T nm": 22.0}, "PBEsol": {"100 T nm": 1.8, "1000 T nm": 23.0}, "LAK": {"100 T nm": 1.5, "1000 T nm": 20.0}, "HSE06": {"100 T nm": 1.4, "1000 T nm": 20.0}, "r²SCAN with spin–orbit coupling": {"100 T nm": 1.3, "1000 T nm": 18.0}}, "in_r²SCAN_at_100_T_nm": {"field along x": {"current along x": 2.1, "current along y": 4.2, "current along z": 5.4}, "field along y": {"current along x": 4.1, "current along y": 2.2, "current along z": 5.4}, "field along z": {"current along x": 2.9, "current along y": 2.9, "current along z": 0.68}}}, "Fermi_surface": {"r²SCAN": {"rho_lambda_1e-16_ohm_m2": {"along a": 29.7, "along c": 12.6, "mean": 20.4}, "mean_speed_1e5_m_s": 4.06, "ballistic_conductance_1e15_S_m2": {"(0001)": 0.485, "(10-10)": 0.272, "(11-20)": 0.276, "(10-11)": 0.434}}, "PBEsol": {"rho_lambda_1e-16_ohm_m2": {"along a": 31.7, "along c": 12.1, "mean": 20.6}, "mean_speed_1e5_m_s": 3.71, "ballistic_conductance_1e15_S_m2": {"(0001)": 0.499, "(10-10)": 0.26, "(11-20)": 0.263, "(10-11)": 0.439}}, "LAK": {"rho_lambda_1e-16_ohm_m2": {"along a": 28.4, "along c": 12.7, "mean": 20.1}, "mean_speed_1e5_m_s": 4.29, "ballistic_conductance_1e15_S_m2": {"(0001)": 0.484, "(10-10)": 0.282, "(11-20)": 0.286, "(10-11)": 0.437}}, "HSE06": {"rho_lambda_1e-16_ohm_m2": {"along a": 29.5, "along c": 13.0, "mean": 20.7}, "mean_speed_1e5_m_s": 4.79, "ballistic_conductance_1e15_S_m2": {"(0001)": 0.469, "(10-10)": 0.273, "(11-20)": 0.276, "(10-11)": 0.426}}, "r²SCAN with spin–orbit coupling": {"rho_lambda_1e-16_ohm_m2": {"along a": 31.1, "along c": 14.1, "mean": 22.2}, "mean_speed_1e5_m_s": 3.8, "ballistic_conductance_1e15_S_m2": {"(0001)": 0.438, "(10-10)": 0.258, "(11-20)": 0.262, "(10-11)": 0.394}}}, "at_0_K": {"Hall_coefficient_1e-10_m3_C": {"r²SCAN": {"equal_mean_free_paths": {"field along a": -0.91, "field along c": -3.76, "mean": -1.86}, "equal_relaxation_times": {"field along a": -0.476, "field along c": -1.66, "mean": -0.87}}}, "largest_change_of_a_component_with_finer_meshes_and_sheets_in_r²SCAN": {"equal_mean_free_paths": {"1e-10_m3_C": 0.017, "percent_of_the_largest_component": 0.5}, "equal_relaxation_times": {"1e-10_m3_C": 0.027, "percent_of_the_largest_component": 1.6}}}, "copper_calculated_likewise": {"Hall_coefficient_at_295_K_1e-10_m3_C": {"with_the_phonons'_scattering": {"r²SCAN": -0.399, "PBEsol": -0.389, "RPBE": -0.477}, "equal_mean_free_paths": {"r²SCAN": -0.357, "PBEsol": -0.358, "LAK": -0.35, "HSE06": -0.375}, "equal_relaxation_times": {"r²SCAN": -0.452, "PBEsol": -0.453, "LAK": -0.444, "HSE06": -0.472}}, "transverse_magnetoresistance_at_100_T_nm_percent": {"r²SCAN": 0.027, "PBEsol": 0.027, "LAK": 0.027, "HSE06": 0.028}}, "structure_in_r²SCAN": {"conventional_cell": {"lengths_A": [8.6013, 8.6013, 5.8039], "angles_deg": [90.0, 90.0, 120.0]}, "primitive_vectors_A": [[8.6013, 0.0, 0.0], [-4.3007, 7.449, 0.0], [0.0, 0.0, 5.8039]], "fractional_sites": [["Hf", 0.3333, 0.6667, 0.0], ["Hf", 0.6667, 0.3333, 0.5], ["Hf", 0.6667, 0.3333, 0.0], ["Hf", 0.3333, 0.6667, 0.5], ["Hf", 0.2656, 0.0, 0.25], ["Hf", 0.0, 0.2656, 0.25], ["Hf", 0.7344, 0.7344, 0.25], ["Hf", 0.7344, 0.0, 0.75], ["Hf", 0.0, 0.7344, 0.75], ["Hf", 0.2656, 0.2656, 0.75], ["Ga", 0.0, 0.0, 0.0], ["Ga", 0.0, 0.0, 0.5], ["Sn", 0.6102, 0.0, 0.25], ["Sn", 0.0, 0.6102, 0.25], ["Sn", 0.3898, 0.3898, 0.25], ["Sn", 0.3898, 0.0, 0.75], ["Sn", 0.0, 0.3898, 0.75], ["Sn", 0.6102, 0.6102, 0.75]]}, "notes_on_the_results": {"doubts": ["In HSE06 the program warned of a possible lower state, with a gap or unpaired spins, though true metals can get that warning too. None was searched for.", "In r²SCAN its bands' parts of the mean Hall coefficient for equal paths nearly cancel, so unequal scattering could change even its sign.", "In r²SCAN its ρλ differs 2.4-fold between directions, so a polycrystal's Hall coefficient can lie far from this mean.", "In PBEsol the Hall tensor's terms change sharply with energy, which our row of energies may not resolve, so at 295 K it may be 10% off or more."]}, "run_times": ["r²SCAN relaxation of the crystal, with a search for lower electronic states, in our DFT code (18 atoms): 165 s on 32 vCPUs (AMD EPYC).", "r²SCAN Fermi sheets at 295 K, with their orbits in a magnetic field, in our DFT code, in which at least one calculation stopped for want of memory: 864 s on 16 vCPUs (Intel Xeon).", "r²SCAN Fermi sheets at 295 K, with their orbits in a magnetic field, in our DFT code (18 atoms): 178 s on 16 vCPUs (AMD EPYC).", "r²SCAN Fermi sheets at 0 K, with their orbits in a magnetic field, in our DFT code, 2 runs (18 atoms): 121 to 136 s each on 16 vCPUs (AMD EPYC, Intel Xeon).", "PBEsol Fermi sheets at 295 K, with their orbits in a magnetic field, in our DFT code, in which at least one calculation stopped for want of memory: 233 s on 16 vCPUs (AMD EPYC 9R45).", "PBEsol Fermi sheets at 295 K, with their orbits in a magnetic field, in our DFT code (18 atoms): 174 s on 16 vCPUs (AMD EPYC).", "LAK Fermi sheets at 295 K, with their orbits in a magnetic field, in our DFT code, in which at least one calculation stopped for want of memory: 500 s on 16 vCPUs (AMD EPYC 9755).", "LAK Fermi sheets at 295 K, with their orbits in a magnetic field, in our DFT code (18 atoms): 329 s on 16 vCPUs (AMD EPYC 9755).", "HSE06 Fermi sheets at 295 K, with their orbits in a magnetic field, in our DFT code, in which at least one calculation stopped for want of memory: 434 s on 16 vCPUs (Intel Xeon).", "HSE06 Fermi sheets at 295 K, with their orbits in a magnetic field, in our DFT code (18 atoms): 125 s on 16 vCPUs (AMD EPYC).", "r²SCAN with spin–orbit coupling Fermi sheets at 295 K, with their orbits in a magnetic field, in our DFT code, in which at least one calculation stopped for want of memory: 1,296 s on 16 vCPUs (Intel Xeon).", "r²SCAN with spin–orbit coupling Fermi sheets at 295 K, with their orbits in a magnetic field, in our DFT code (18 atoms): 188 s on 16 vCPUs (AMD EPYC 9R45).", "r²SCAN Fermi sheets at 295 K, for the sum over their triangles, in our DFT code (18 atoms): 1,636 s on 16 vCPUs (Intel Xeon).", "PBEsol Fermi sheets at 295 K, for the sum over their triangles, in our DFT code, 2 runs (18 atoms): 101 to 1,308 s each on 16 vCPUs (AMD EPYC).", "LAK Fermi sheets at 295 K, for the sum over their triangles, in our DFT code, 2 runs (18 atoms): 165 to 3,346 s each on 16 vCPUs (AMD EPYC, Intel Xeon).", "HSE06 Fermi sheets at 295 K, for the sum over their triangles, in our DFT code (18 atoms): 378 s on 16 vCPUs (Intel Xeon).", "r²SCAN with spin–orbit coupling Fermi sheets at 295 K, for the sum over their triangles, in our DFT code, in which at least one calculation stopped for want of memory, 2 runs: 455 to 845 s each on 16 vCPUs (AMD EPYC, Intel Xeon).", "r²SCAN with spin–orbit coupling Fermi sheets at 295 K, for the sum over their triangles, in our DFT code, 2 runs (18 atoms): 327 to 1,897 s each on 32 vCPUs (AMD EPYC)."]}